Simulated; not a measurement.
{"formula": "Sc2Co7", "space_group": "C2/m", "property": "magnetocrystalline anisotropy and orbital moments", "method": {"name": "r²SCAN with spin–orbit coupling, in the projected form, by second variation, summed by tetrahedra, without the spins' canting", "program": "dft", "known_error": "On 20 ferromagnetic metals in our tests, given their measured structures and orders, it had the measured easy direction for 16 and the anisotropy constant within a factor of two for 10, but another order can reverse its sign. r²SCAN has no unique form for spins that can tilt. On 60 random magnets with small cells, in the DFT code but with smearing, older PAW data and coarser k-meshes, the spin–orbit part in its multicollinear form, which we trust less, differed from the projected form's by a median of 21%, and had the other sign for 6."}, "notes": ["The anisotropy field is 2K/M, the magnetic hardness is √(K/μ₀M²), and the bound on the energy product is for a coercivity as large as that field.", "The anisotropy is for 0 K, and includes the dipolar energy. We haven't tested the orbital moments against measurements.", "An element's sites are numbered as they come in the structure.", "The remaining notes are on the crystal's structure and ground state.", "r²SCAN puts the magnetic metals Cr, Fe and Co too low in energy beside many of their compounds, so one that has been made can seem unstable, most of all where that element is among its competing phases.", "r²SCAN can give a metal moments that are too large, or that the real one lacks, and can choose the wrong order."], "caution": "The crystal's structure or ground state is in some doubt; see the notes after the results.", "structure": {"cell": {"a": 4.686, "b": 8.212, "c": 6.232, "beta": 103.68}, "sites": [["Sc", "4i", 0.404, 0, 0.7345], ["Co", "2a", 0, 0, 0], ["Co", "4e", 0.25, 0.25, 0], ["Co", "8j", 0.1193, 0.1694, 0.3464]], "relaxed_in": "r²SCAN", "starting_structure": "a calculated one, made by putting other elements into a structure from the Materials Project or the Crystallography Open Database and relaxing it with the learned potential PET-OMat"}, "values": {"anisotropy_constant_MJ_per_m3": 0.97, "anisotropy_energy_meV_per_magnetic_atom": 0.1, "easy_axis": "[1 0 −4]", "hard_axis": "[1 0 0.31]", "direction_is_clear_of_the_k_point_error": true, "anisotropy_field_T": 2.3, "magnetic_hardness_parameter": 1.06, "bound_on_the_energy_product_kJ_per_m3": 217, "spin_magnetisation_T": 1.04, "orbital_moments_μB": {"spins along [1 0 −4]": {"Sc": -0.025, "Co1": 0.082, "Co2": 0.089, "Co3": 0.096}, "spins along b": {"Sc": -0.016, "Co1": 0.082, "Co2": 0.083, "Co3": 0.089}}}, "ground_state": {"method": "r²SCAN", "program": "dft", "energy_above_hull_meV_per_atom": 42, "magnetic_order": "ferromagnetic"}, "notes_on_the_results": {"notes": ["Spin–orbit coupling is added to the collinear state by second variation. In r²SCAN the spin moments within atomic spheres are Sc −0.36, Co1 1.71, Co2 1.80, Co3 1.81 μB. The magnetic atoms are taken to be those of Co1, Co2 and Co3.", "The easiest direction is [1 0 −4]. Spins along b cost 0.101 meV per magnetic atom more, and along [1 0 0.31], the hardest, 0.161. The barrier between the first two is K = 0.97 MJ/m³, to within about 0.07 from the k-points and how they are summed.", "In meV per magnetic atom, the energy along b less that along [1 0 −4] is made of +0.101 from spin–orbit coupling in second variation with smearing, −0.015 from removing the smearing and +0.015 from the dipolar fields between the atoms (without a sample's shape). Half the change in each element's spin–orbit energy is Sc +0.004, Co +0.095. That splits what two elements cause together equally between them, and would add up to the first part if second order were exact.", "Orbital moments are means over a site's atoms, projected on orthogonalised (Löwdin) atomic orbitals, in second variation, and positive where parallel to the atom's spin.", "The dipolar part is summed over the spin density of the run without spin–orbit coupling. It leaves out each atom's field on itself, taking an atom to be all the points that lie nearest to it. With touching spheres as the atoms, it would be +0.016 meV per magnetic atom, in place of +0.015.", "In its projected form, r²SCAN sees the spin density only along the direction that is being tested, so a tilt of the spins away from that direction has no exchange field. Symmetry lets the spins cant when they lie along some of these directions. The projected form leaves out the energy of that canting, which can exceed the whole anisotropy, and reverse its sign.", "The finest k-mesh has 10,368 points. The directions' energies are summed on it by tetrahedra, which have no smearing but converge more slowly with the k-mesh. The density, the spin and orbital moments and the elements' shares have a Gaussian smearing of 0.1 eV. The PAW data and the cutoff, of 561 eV, are the defaults of the DFT code.", "The remaining notes are on the crystal's structure and ground state.", "The search of magnetic orders also led to another form, with space group Fmmm and 13.02 Å³ per atom, which is 16 meV per atom lower.", "Another structure of this formula, one built by analogy with a form of Sc₂Ni₇, in space group P6_3/mmc, lies 17 meV per atom below the crystal."]}, "run_times": {"this_property": ["r²SCAN single point (9 atoms, 384 k-points, spin-polarised): 32 s on 8 vCPUs (Intel Xeon).", "NumPy and SciPy, dipolar sum over the spin density: 4 s on 8 vCPUs (Intel Xeon).", "r²SCAN single point with force-theorem magnetic anisotropy, continued from the converged state, 2 runs (9 atoms, 384 k-points, spin-polarised): 5.4 min (3,072-point k-mesh for the non-self-consistent bands) and 12 min (10,368-point k-mesh for the non-self-consistent bands) on 8 vCPUs (Intel Xeon).", "Together these used 2.4 vCPU-hours."]}}